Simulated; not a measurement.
{"material": "amorphous SiO₂/largely crystalline HfO₂ with an oxide layer of 75% Al and 25% Sr", "family": "dipole layers between amorphous silica and largely crystalline hafnia", "design": {"dopant": "Al", "codopant": "Sr", "share": 25}, "added_cations_1e14_per_cm2": {"Al": 5.44, "Sr": 1.81}, "method": "Learned potentials made this structure. NEP89 quenched the two films, and PET-MAD relaxed them, and then, with every mass set to 25 u, melted the middle of the stack at 5000 K, held it at 3200 K for 4.5 ps, cooled it to 1400 K in 9 ps and then to 100 K, and relaxed it. r²SCAN at 500 eV (PAW, Γ point, dipole correction) then relaxed it for up to 12 steps, towards 0.12 eV/Å. Atoms tagged 0 stayed where the potentials put them, and those tagged 2 moved as one body. The undoped stacks' and crystalline oxides' values were calculated beforehand in the DFT code, with the same PAW files. A threshold shift is the vacuum step of a blank, which is the same stack with a layer of HfO₂, less this stack's.", "check_against_measurements": "This method missed its check: for six elements, differences between mean shifts were 0.32 V off, where 0.25 was allowed and predicting no change gives 0.44. That supports a large change's direction, and not its size. The other quantities are unchecked. Measured with Al alone, in other stacks: +40 mV for each 10¹⁴/cm² (Suarez-Segovia et al., IEEE Electron Device Letters), and +0.12 V for 0.56 nm of its oxide (Zheng et al., IEEE Transactions on Electron Devices, 2022). Measured with Sr alone, in other stacks: the most negative of five caps of unknown dose (Kirsch et al., Applied Physics Letters, 2008), whose shifts were 0.25 to 0.6 V in size (Sivasubramani et al., VLSI Symposium 2007).", "limits": "There is no silicon channel, gate metal or fixed charge, and the layer was put at the interface by hand. The potentials have no explicit long-range electrostatics. PET-MAD's energies favour large dipoles more than r²SCAN's do, so it probably exaggerates differences between layers. The slab's free faces can set its gap. The melt's height is fixed by an assumed volume for each oxide, which the added thickness mostly repeats.", "note": "This is one small glass. Its step scatters from glass to glass by 0.6 to 1.2 V, depending on the layer, so only the mean of many is a prediction. A state's shares are as the DFT code divides it among the atoms, and another division would give other shares.", "zero_of_the_shifts": "The blank only adds HfO₂ to HfO₂, which should shift nothing, yet its vacuum step lies 0.26 ± 0.05 V from that of the stack with no layer, for an unknown cause. So the zero of these shifts is unsure by about that much, and those from the blank were mostly more negative than the measured ones. This layer's mean shift is negative from the blank and positive from the stack with no layer, so the calculation doesn't show which way it moves a threshold.", "threshold_shift_of_all_cells_V": {"mean": -0.218, "standard_error": 0.081, "cells": 128, "mean_from_the_stack_with_no_layer": 0.046}, "r2SCAN": {"vacuum_step_hafnia_less_silica_eV": -0.019, "slab_gap_eV": 2.97, "highest_filled_state_shares": {"Si": 0.0, "O": 0.94, "Hf": 0.05, "Al": 0.0, "Sr": 0.0}, "lowest_empty_state_shares": {"Si": 0.5, "O": 0.49, "Hf": 0.0, "Al": 0.0, "Sr": 0.01}, "threshold_shift_V": -1.76, "largest_force_left_eV_per_angstrom": 0.068, "dopants": {"Al": {"effective_coordination_number": 4.27, "oxygen_bond_angstrom": 1.801, "share_of_its_oxygens_on_Si": 0.5, "share_of_its_oxygens_on_Hf": 0.59}, "Sr": {"effective_coordination_number": 5.88, "oxygen_bond_angstrom": 2.619, "share_of_its_oxygens_on_Si": 0.73, "share_of_its_oxygens_on_Hf": 0.09}}, "Si_O_Si_bridges": 39, "oxygens_on_one_Si": 17, "O_O_bonds": 0}, "structure_from_the_learned_potentials": {"cell_angstrom": [10.5, 10.5, 29.0], "elements": "Si O O Si O O O O O O O O O O Si O O O O Si O Si O Si O O O Si O O Si O Si Si O O O O O Si O O Si Si Si Si Si O O O O O O Si Si O O O Si Si Si Si O O O O O O Si Si O O O O O Hf O O Hf Hf O O O Hf Hf O Hf O Hf O O Hf O O O O O O O O O O Hf Hf O Hf O Hf Hf Hf O O Hf O O O O O O O O Hf O O O O O O Hf O O Hf O Hf Hf O Hf O Hf Hf Hf O O O Al O Al Al O Al O Al O Sr O Sr O O O O O Al O", "tags": "0110000011001011011111110101001001100110111010111110011011000011000001101222211212122212221112222212212111211111211122111211212112221111222121221111111111111111111", "positions_angstrom": [[5.218, 5.362, 8.249], [9.487, 3.923, 12.654], [9.167, 3.089, 9.595], [4.324, 3.213, 6.36], [1.137, 1.319, 6.176], [6.629, 0.207, 6.378], [0.399, 10.289, 8.33], [4.559, 6.758, 7.69], [3.207, 3.918, 10.17], [3.055, 1.621, 12.749], [2.836, 3.386, 5.718], [2.194, 7.564, 6.906], [10.459, 8.674, 10.632], [7.838, 1.337, 8.495], [1.796, 3.387, 9.62], [9.08, 5.619, 10.423], [4.456, 1.588, 6.489], [10.012, 6.262, 12.917], [5.223, 5.503, 9.849], [10.402, 0.942, 14.51], [6.869, 3.134, 10.685], [4.444, 9.842, 9.694], [3.494, 0.244, 10.609], [5.832, 1.831, 15.759], [0.028, 6.51, 5.757], [10.436, 9.798, 14.688], [10.154, 7.907, 7.911], [8.978, 5.35, 12.04], [5.563, 3.87, 5.484], [4.366, 4.037, 7.782], [1.592, 2.224, 12.384], [4.326, 9.26, 6.537], [7.028, 4.199, 6.186], [9.7, 4.621, 9.321], [7.114, 9.351, 12.895], [3.38, 8.829, 8.902], [7.637, 2.713, 6.394], [5.726, 9.307, 10.633], [1.666, 3.664, 13.204], [1.472, 2.885, 6.454], [4.949, 4.302, 12.135], [3.488, 9.346, 12.813], [6.615, 10.332, 11.71], [0.607, 7.782, 6.588], [4.06, 5.042, 10.944], [0.201, 0.11, 6.708], [9.753, 9.073, 15.976], [7.009, 3.141, 13.418], [0.537, 1.202, 13.026], [8.873, 1.361, 14.459], [5.418, 0.762, 12.279], [1.792, 2.91, 8.046], [9.182, 0.542, 6.397], [6.555, 3.908, 12.123], [7.901, 2.08, 9.963], [9.522, 5.233, 7.807], [0.694, 1.722, 15.697], [1.327, 2.328, 10.772], [10.381, 8.952, 9.143], [7.81, 1.194, 6.894], [5.103, 0.162, 6.93], [3.623, 8.076, 7.476], [0.788, 4.646, 9.619], [7.767, 0.731, 10.936], [5.194, 0.178, 8.538], [0.514, 9.245, 5.873], [6.644, 5.122, 7.481], [0.252, 3.848, 5.981], [9.777, 5.136, 6.22], [3.842, 0.293, 12.237], [3.313, 6.282, 11.598], [8.309, 4.967, 5.498], [9.362, 2.265, 18.05], [5.405, 8.453, 21.692], [5.406, 5.734, 21.507], [1.908, 6.989, 23.089], [1.907, 5.735, 21.507], [7.143, 1.845, 19.419], [8.841, 5.963, 19.405], [5.403, 1.733, 23.08], [7.175, 9.666, 19.887], [3.653, 0.44, 23.445], [3.597, 9.751, 19.902], [7.154, 9.571, 21.977], [0.155, 4.326, 21.995], [1.902, 3.208, 21.698], [3.381, 8.452, 18.282], [7.151, 2.881, 23.515], [8.902, 1.733, 23.083], [8.904, 3.212, 21.702], [3.779, 6.866, 19.425], [3.751, 3.078, 18.032], [6.19, 0.429, 15.135], [7.154, 8.135, 23.511], [1.898, 0.485, 21.494], [8.908, 5.74, 21.513], [8.901, 0.486, 21.494], [1.906, 8.455, 21.691], [1.423, 7.594, 18.946], [0.152, 2.88, 23.516], [5.403, 0.482, 21.493], [5.197, 9.291, 17.986], [3.654, 4.323, 21.987], [2.054, 0.653, 19.41], [0.109, 4.912, 19.914], [5.479, 5.778, 19.258], [3.656, 8.137, 23.51], [1.884, 5.721, 19.386], [7.46, 3.356, 18.06], [0.381, 3.233, 16.967], [4.734, 2.684, 14.938], [1.188, 5.265, 17.49], [5.405, 6.987, 23.09], [2.678, 3.576, 16.353], [1.522, 5.683, 14.706], [3.517, 4.399, 19.653], [7.151, 0.439, 23.45], [3.658, 5.692, 23.462], [7.018, 7.048, 19.531], [9.174, 7.818, 18.573], [7.378, 10.464, 17.712], [3.655, 9.572, 21.973], [8.756, 4.831, 17.782], [0.277, 7.848, 16.381], [7.156, 5.692, 23.467], [3.119, 7.307, 16.534], [8.906, 8.458, 21.699], [0.119, 10.06, 19.757], [8.752, 0.533, 19.024], [5.405, 3.208, 21.696], [0.163, 5.693, 23.47], [1.901, 1.733, 23.082], [5.186, 1.668, 17.305], [5.604, 0.457, 19.156], [3.376, 4.044, 14.564], [5.494, 4.193, 17.952], [0.156, 9.574, 21.975], [0.15, 0.439, 23.45], [8.908, 6.99, 23.096], [7.126, 8.431, 18.003], [7.154, 4.326, 21.992], [5.773, 6.844, 17.382], [3.652, 2.881, 23.511], [0.159, 8.136, 23.509], [1.489, 6.532, 16.243], [5.646, 8.126, 14.916], [0.215, 4.743, 13.846], [0.277, 8.8, 18.351], [1.945, 9.842, 17.908], [6.832, 9.397, 14.698], [8.165, 8.7, 15.774], [8.347, 3.006, 14.538], [7.185, 2.808, 16.039], [1.483, 7.829, 12.489], [9.859, 9.994, 17.331], [5.331, 7.384, 12.656], [7.323, 5.409, 12.212], [7.224, 4.559, 19.845], [3.89, 1.641, 19.431], [9.783, 3.97, 15.224], [4.459, 5.641, 14.766], [4.806, 6.946, 15.878], [1.662, 2.392, 18.421]]}, "structure_after_r2SCAN": {"cell_angstrom": [10.5, 10.5, 29.0], "elements": "Si O O Si O O O O O O O O O O Si O O O O Si O Si O Si O O O Si O O Si O Si Si O O O O O Si O O Si Si Si Si Si O O O O O O Si Si O O O Si Si Si Si O O O O O O Si Si O O O O O Hf O O Hf Hf O O O Hf Hf O Hf O Hf O O Hf O O O O O O O O O O Hf Hf O Hf O Hf Hf Hf O O Hf O O O O O O O O Hf O O O O O O Hf O O Hf O Hf Hf O Hf O Hf Hf Hf O O O Al O Al Al O Al O Al O Sr O Sr O O O O O Al O", "tags": "0110000011001011011111110101001001100110111010111110011011000011000001101222211212122212221112222212212111211111211122111211212112221111222121221111111111111111111", "positions_angstrom": [[5.218, 5.362, 8.249], [9.406, 3.99, 12.385], [9.092, 3.137, 9.582], [4.324, 3.213, 6.36], [1.137, 1.319, 6.176], [6.629, 0.207, 6.378], [0.399, 10.289, 8.33], [4.559, 6.758, 7.69], [3.143, 3.929, 10.12], [2.949, 1.648, 12.676], [2.836, 3.386, 5.718], [2.194, 7.564, 6.906], [10.451, 8.686, 10.632], [7.838, 1.337, 8.495], [1.731, 3.402, 9.592], [8.962, 5.728, 10.304], [4.456, 1.588, 6.489], [9.797, 6.336, 12.843], [5.176, 5.524, 9.845], [10.283, 0.892, 14.308], [6.735, 3.166, 10.546], [4.399, 9.872, 9.673], [3.433, 0.298, 10.536], [5.703, 1.836, 15.526], [0.028, 6.51, 5.757], [10.308, 9.74, 14.426], [10.154, 7.907, 7.911], [8.826, 5.431, 11.911], [5.563, 3.87, 5.484], [4.366, 4.037, 7.782], [1.476, 2.197, 12.26], [4.326, 9.26, 6.537], [7.028, 4.199, 6.186], [9.641, 4.655, 9.321], [7.063, 9.361, 12.781], [3.38, 8.829, 8.902], [7.637, 2.713, 6.394], [5.67, 9.327, 10.598], [1.514, 3.654, 13.023], [1.472, 2.885, 6.454], [4.827, 4.269, 12.07], [3.395, 9.379, 12.718], [6.544, 10.379, 11.654], [0.607, 7.782, 6.588], [3.967, 5.058, 10.892], [0.201, 0.11, 6.708], [9.611, 9.03, 15.719], [6.961, 3.141, 13.242], [0.42, 1.146, 12.827], [8.756, 1.318, 14.261], [5.331, 0.8, 12.196], [1.792, 2.91, 8.046], [9.182, 0.542, 6.397], [6.443, 3.926, 11.994], [7.839, 2.118, 9.935], [9.522, 5.233, 7.807], [0.58, 1.68, 15.474], [1.258, 2.277, 10.651], [10.381, 8.952, 9.143], [7.81, 1.194, 6.894], [5.103, 0.162, 6.93], [3.623, 8.076, 7.476], [0.724, 4.659, 9.642], [7.696, 0.797, 10.924], [5.194, 0.178, 8.538], [0.514, 9.245, 5.873], [6.644, 5.122, 7.481], [0.252, 3.848, 5.981], [9.777, 5.136, 6.22], [3.755, 0.329, 12.167], [3.215, 6.292, 11.532], [8.309, 4.967, 5.498], [9.221, 2.287, 17.78], [5.233, 8.484, 21.387], [5.235, 5.765, 21.203], [1.737, 7.019, 22.785], [1.736, 5.766, 21.203], [6.99, 1.851, 19.128], [8.686, 6.001, 19.116], [5.231, 1.764, 22.776], [7.006, 9.687, 19.583], [3.482, 0.471, 23.141], [3.422, 9.773, 19.601], [6.982, 9.602, 21.673], [-0.016, 4.357, 21.691], [1.731, 3.239, 21.394], [3.221, 8.478, 17.999], [6.98, 2.911, 23.21], [8.73, 1.764, 22.779], [8.733, 3.242, 21.398], [3.607, 6.887, 19.133], [3.611, 3.088, 17.751], [6.042, 0.436, 14.896], [6.982, 8.166, 23.207], [1.727, 0.515, 21.19], [8.737, 5.77, 21.209], [8.73, 0.517, 21.19], [1.735, 8.486, 21.387], [1.259, 7.6, 18.647], [-0.019, 2.91, 23.212], [5.232, 0.513, 21.189], [5.036, 9.309, 17.7], [3.483, 4.354, 21.683], [1.896, 0.667, 19.117], [-0.057, 4.93, 19.608], [5.308, 5.792, 18.975], [3.485, 8.167, 23.206], [1.727, 5.739, 19.104], [7.325, 3.391, 17.822], [0.26, 3.222, 16.725], [4.658, 2.723, 14.685], [1.062, 5.248, 17.205], [5.234, 7.018, 22.786], [2.555, 3.577, 16.049], [1.395, 5.729, 14.424], [3.366, 4.424, 19.351], [6.98, 0.469, 23.146], [3.487, 5.722, 23.158], [6.853, 7.064, 19.261], [9.017, 7.857, 18.299], [7.234, 10.465, 17.411], [3.484, 9.602, 21.669], [8.594, 4.878, 17.489], [0.128, 7.811, 16.111], [6.984, 5.723, 23.163], [2.962, 7.326, 16.248], [8.734, 8.488, 21.395], [-0.04, 10.078, 19.464], [8.594, 0.542, 18.726], [5.234, 3.238, 21.392], [-0.009, 5.723, 23.166], [1.73, 1.764, 22.778], [5.026, 1.665, 17.038], [5.445, 0.477, 18.87], [3.286, 4.049, 14.286], [5.35, 4.198, 17.671], [-0.015, 9.604, 21.671], [-0.021, 0.469, 23.146], [8.736, 7.021, 22.791], [6.953, 8.431, 17.741], [6.983, 4.356, 21.688], [5.596, 6.844, 17.132], [3.481, 2.912, 23.207], [-0.012, 8.167, 23.205], [1.354, 6.522, 15.985], [5.503, 8.152, 14.724], [0.076, 4.757, 13.631], [0.125, 8.824, 18.079], [1.78, 9.855, 17.615], [6.704, 9.403, 14.542], [8.026, 8.659, 15.546], [8.234, 2.955, 14.401], [7.065, 2.778, 15.83], [1.354, 7.869, 12.576], [9.717, 9.996, 17.032], [5.242, 7.426, 12.48], [7.17, 5.44, 12.072], [7.073, 4.587, 19.555], [3.727, 1.658, 19.141], [9.662, 3.941, 14.987], [4.336, 5.661, 14.529], [4.648, 6.961, 15.641], [1.524, 2.418, 18.152]]}, "run_times": ["melt and quench of 2 cells with the learned potential PET-MAD, 64 runs (163 atoms): 3,071 to 5,896 s each on 4 vCPUs (AMD EPYC, Intel Xeon).", "r²SCAN relaxation, 128 runs (163 atoms): 116 to 960 s each on 16 vCPUs (AMD EPYC, Intel Xeon).", "HSE06 single point, 4 runs (163 atoms): 497 to 855 s each on 16 vCPUs (AMD EPYC, Intel Xeon)."]}